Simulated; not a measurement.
{"formula": "GaAsO4", "space_group": "P3_121", "property": "point defect", "of": {"defect": "Cl on O's site", "site": ["O", "6c", 0.1014, 0.7044, 0.7949]}, "method": {"name": "r²SCAN supercell at one k-point, searched from several starting structures in PBEsol, relaxed in VASP, given its energies by single points in our DFT code, corrected for its size, and set against HSE06's band edges", "program": "VASP 6.6.1 for the supercells' structures, with our DFT code for their energies, our DFT code for the band edges and the permittivity, and pydefect 0.10.1 for the correction", "known_error": "Twenty donors' levels were 0.15 eV from measured ones on average, but the seven deeper than 0.1 eV were 0.4 off and the worst 1.4; formation energies were 0.5 eV off for Schottky and Frenkel pairs, nearly all in halides, and a like calculation of neutral oxygen vacancies was 0.8 eV off. All those tests but the oxygen vacancies' had VASP's energies for the supercells, and not our DFT code's. The cells weren't relaxed again in our DFT code, which would usually change the energies only slightly. A capture's relaxation and emission peak are more sensitive to that."}, "notes": ["The remaining notes are on the crystal's structure and ground state.", "The gap in r²SCAN is typically 20 to 30% too narrow, by our tests."], "caution": "Some of these results are doubtful; see the notes after them.", "structure": {"cell": {"a": 4.999, "c": 11.439}, "sites": [["Ga", "3a", 0.451, 0, "1/3"], ["As", "3b", 0.4491, 0, "5/6"], ["O", "6c", 0.0801, 0.6825, 0.2836], ["O", "6c", 0.1014, 0.7044, 0.7949]], "relaxed_in": "r²SCAN", "starting_structure": "a measured one from the Crystallography Open Database"}, "values": {"host_band_gap_eV": 5.41, "stable_charges": [1, -1], "transition_levels": [{"charges": "+1/-1", "above_valence_band_eV": 4.07, "below_conduction_band_eV": 1.33}], "formation_energy_with_fermi_level_at_valence_band_top_eV": {"+1": -1.65, "0": 2.56, "-1": 6.49}, "formation_energy_with_fermi_level_in_mid_gap_eV": null, "growth_for_these_energies": {"favours_the_defect": "most", "chemical_potentials_from_elements_at_0_K_eV": {"Cl": -1.2, "O": -1.52}, "in_equilibrium_with": ["Cl₂ gas at 1000 K and 1 bar", "solid As₂O₃ from the Materials Project", "solid Ga₂O₃ from the Materials Project"]}, "capture_of_a_carrier": {"charge_before": -1, "captures": "hole", "zero_phonon_line_eV": 3.94, "relaxation_energy_eV": 1.23, "mean_phonon_energy_meV": 53, "huang_rhys_factor": 23.1, "classical_barrier_to_nonradiative_capture_eV": 1.5, "emission_peak_if_radiative_eV": 2.71, "emission_width_at_300_K_eV": 0.68}}, "ground_state": {"method": "r²SCAN", "program": "our DFT code", "energy_above_hull_meV_per_atom": 0, "magnetic_order": "none"}, "notes_on_the_results": {"notes": ["Charges from +1 to −1 were calculated, in a supercell of 72 atoms whose images lie 10.0 Å apart. There, at one mean-value k-point, away from Γ, VASP relaxed ten defect structures with PBEsol, and then, with r²SCAN, the best at each charge that the defect held. A relaxation stops, often at its first step in the second functional, once it is predicted to gain under 4 meV more in the first or 8 meV in the second, and that gain is counted. One that runs out of steps may have up to 50 meV left. The size correction (after Kumagai and Oba) uses a static permittivity of 5.9 to 6.0 by axis. Of two sites it is on the one that is lowest at a charge of +1, by 0.43 eV in PBEsol. Its other charges were started only there, and on another site its levels may differ.", "Aligned by the mean electrostatic potential, HSE06's valence-band top lies 0.84 eV below r²SCAN's, and its conduction-band bottom 0.45 eV above r²SCAN's, whose gap is 4.11 eV with the supercell's settings. Unless it is said below, a deep level stays put while those edges move, so its depth changes by that edge's shift.", "The formation energies and levels are from single points in our DFT code with r²SCAN, at the same k-point, on the structures that VASP relaxed: the perfect cell's and the defect's at charges of +1, 0 and −1. The elements' energies are our DFT code's too, as the chemical potentials are. The structures, the spins, the orbitals that decide which states count and the relaxation that follows a capture are VASP's. So are r²SCAN's own gap and band edges above, and the energy by which the perfect crystal traps a carrier, which therefore compares only roughly with the energies here.", "The level (+1/−1) takes more than one electron at once (negative U), and there the charge 0 lies 0.13 eV higher.", "At a charge of +1, it has 1 As at 2.10 Å, where O had 1 As at 1.68 Å and 1 Ga at 1.84 Å (of which 1 Ga is now 2.95 Å away), and lies 0.4 Å off the site, and one Ga atom has moved 1.2 Å away from the defect's site. At a charge of −1, it has 1 Ga at 2.15 Å, where O had 1 As at 1.68 Å and 1 Ga at 1.84 Å (of which 1 As is now 2.82 Å away), and lies 1.3 Å off the site.", "At a charge of −1 the defect can capture a hole from the valence-band top, which frees 3.94 eV. The atoms then move, by 4.4 amu^½ Å in mass-weighted distance, and give 1.23 eV to phonons, so the emission peaks at 2.71 eV. Of that relaxation, 0.32 eV is the correction for the cell's size, mostly for the ions' polarisation beyond it. The motion and its forces are only those within the cell. By the forces that set off that motion, the phonons' mean energy is 53 meV, and so the Huang–Rhys factor is 23. That makes the band 0.60 eV wide at half its height in the cold, and 0.68 eV at 300 K. The two states' parabolas cross 1.5 eV up, which is the classical barrier to capture without light. Any error in HSE06's gap passes into these energies. This capture is at the level (0/−1), 3.94 eV above the valence-band top and 1.47 eV below the conduction-band bottom. That isn't among the levels above, since the state at a charge of 0 misses being stable by 0.13 eV where it comes nearest. In that state, with one unpaired electron and 78% of the atoms' spin on one As, one O and one Cl, it has 1 Ga at 2.23 Å and 1 As at 2.55 Å, where O had 1 As at 1.68 Å and 1 Ga at 1.84 Å, and lies 1.0 Å off the site. Stiff modes rule the phonons' mean energy, so the Huang–Rhys factor is a lower bound. The hole is taken from its band's edge, though by this method it first traps itself in this crystal, by 0.88 eV, which would lower the zero-phonon line by as much. In our tests in GaN, this method's emission peaks were 0.15 to 0.9 eV too low.", "Cl₂ and O₂ are taken as no richer than at 1000 K and 1 bar, and all else is at 0 K. With the Fermi level less than 1.65 eV above the valence-band top its energy is below zero, so it would form until it had pushed the Fermi level back.", "Only the nearest neighbours are listed, so longer bonds may be left out. HSE06 often makes so wide a gap too narrow, by a few tenths of an eV or, in the widest, by over 2 eV, so levels may lie further from one edge or both than is given, and one just inside the true gap may be missed. The edges' error also passes into the formation energies of charged states, and of those with a shallow or localised carrier.", "At one or more charges, the potentials at the distant atoms, on which the correction for the supercell's size is aligned, disagree among themselves. So that correction is unusually uncertain there, and the values that it's likeliest to spoil aren't given."]}, "run_times": {"this_property": ["Our DFT code, r²SCAN single point, 5 runs: from 8 s (18 atoms, 50 k-points) to 44 s (72 atoms, 1 k-point, spin-polarised) on 4 vCPUs, summing to 1.9 min.", "Our DFT code, HSE06 single point (18 atoms, 36 k-points): 29 s on 16 vCPUs (AMD EPYC).", "Our DFT code, r²SCAN single point with band energies (18 atoms, 72 k-points, bands at 4 k-points): 12 s on 4 vCPUs (Intel Xeon 6975P-C).", "Our DFT code, r²SCAN DFPT Γ-point phonons, permittivity and Born charges with their ground state (18 atoms, 50 k-points, further k-points of its own for the field's response): 1.8 min on 4 vCPUs (Intel Xeon 6975P-C).", "pydefect, finite-size charge corrections, 10 runs: 2 to 3 s each on 4 vCPUs, summing to 26 s.", "Its runs, timed or not, include those on the perfect crystal, and any on an element, but not those behind its hull of competing phases."]}}